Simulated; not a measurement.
{"formula": "KCd4AsP2", "space_group": "R-3m", "property": "orbital make-up of the electronic states", "method": {"name": "r²SCAN+rVV10, with Löwdin's projections of the states", "program": "our DFT code", "known_error": "In our tests on 61 crystals, our DFT code and VASP agreed within 0.05 eV on a centre and 1 point on a share nine times in ten, but another choice of orbitals often changes a share by 10 to 60% of itself, and typically moves a centre by 0.1 eV, or by 0.3 for an early metal's d and 0.7 for a metal's p."}, "notes": ["Our DFT code projects the states on free atoms' orbitals, made orthogonal by Löwdin's method, and our own script averages over energy, so counts and shares are approximate.", "A shell's centre is the mean energy of the middle 80% of its filled states, over all its element's atoms, and its marks are the means around their 10% and 90% points. Its count includes its share of the bonds, so a formally empty shell has one too.", "In our tests against measurement (in arXiv:1505.05245 and arXiv:2007.11150), r²SCAN put the d states of Zn and Cd 1.6 to 3.2 eV too high.", "Energies are from the valence-band top, and states are counted down to −17 eV. A shell may have gaps between its marks, so its centre is a mean and needn't be a level. Weight in a distant band can pull a mark far out, and the centre too.", "The shares of the highest filled and the lowest empty state are means over any states that are degenerate with them. Those within 0.3 eV can differ, since a flatter band nearby can outweigh that state."], "caution": "Some of these results are doubtful; see the notes after them.", "structure": {"cell": {"a": 4.378, "c": 35.666}, "sites": [["K", "3a", 0, 0, 0], ["Cd", "6c", 0, 0, 0.2], ["Cd", "6c", 0, 0, 0.4076], ["As", "3b", 0, 0, 0.5], ["P", "6c", 0, 0, 0.2722]], "relaxed_in": "r²SCAN+rVV10", "starting_structure": "a calculated one from the Open Quantum Materials Database"}, "values": {"filled_shells": {"K 3p": {"electrons_per_atom": 6.0, "centre_eV": -14.33, "lower_mark_eV": -14.4, "upper_mark_eV": -14.3}, "Cd 4d": {"electrons_per_atom": 10.0, "centre_eV": -8.92, "lower_mark_eV": -9.4, "upper_mark_eV": -8.4}, "As 4s": {"electrons_per_atom": 1.9, "centre_eV": -10.9, "lower_mark_eV": -11.7, "upper_mark_eV": -6.0}, "As 4p": {"electrons_per_atom": 4.7, "centre_eV": -2.65, "lower_mark_eV": -5.7, "upper_mark_eV": -0.8}, "P 3p": {"electrons_per_atom": 4.6, "centre_eV": -2.34, "lower_mark_eV": -5.3, "upper_mark_eV": -0.9}}, "shares_within_0.3_eV_of_the_valence_band_top_percent": {"P 3p": 54, "As 4p": 37, "Cd 4d": 5, "the rest": 4}, "shares_within_0.3_eV_of_the_conduction_band_bottom_percent": {"As 4s": 18, "P 3p": 13, "As 4p": 7, "Cd 4d": 1, "the rest": 61}, "shares_of_the_highest_filled_state_percent": {"P 3p": 57, "As 4p": 34, "Cd 4d": 6, "the rest": 3}, "shares_of_the_lowest_empty_state_percent": {"As 4s": 21, "P 3p": 11, "the rest": 68}}, "ground_state": {"method": "r²SCAN+rVV10", "program": "our DFT code", "energy_above_hull_meV_per_atom": 0, "magnetic_order": "none"}, "notes_on_the_results": {"notes": ["The highest energy at which K 3p holds most of the states is −14.23 eV, and the next band begins 2.35 eV above that.", "The rest of the states lies in shells that aren't named, such as most elements' outer s, or in no orbital, as between the atoms. At the conduction-band bottom it is so large that the named shells are a poor description. Most metals' empty p shells aren't projected on, so their neighbours' counts and shares take in part of that weight.", "The remaining notes are on the crystal's structure and ground state.", "In r²SCAN+rVV10, a gap as narrow as this crystal's is often half the real one, or less."]}, "run_times": {"this_property": ["Our DFT code, r²SCAN+rVV10 single point with density of states (8 atoms, 8×8×8 k-mesh, 15×15×15 k-mesh for the density of states): 17 s on 16 vCPUs (AMD EPYC)."]}}